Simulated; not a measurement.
{"step": "Ru(PhEt)(chd)* → Ru(cyclo[C(CHCH3)CHCHCHCHCH])(chd)* + H*", "covered_by": "H*, 16 in the cell, or 10.1 a nm²", "abbreviations": {"PhEt": "ethylbenzene, C8H10", "chd": "1,3-cyclohexadiene, C6H8"}, "face": "Ru(0001)", "about": "Part of a network of reactions for the thermal atomic layer deposition of Ru on itself. The slab was cut from the crystal at rev-vdW-DF2's lattice (a = 2.711, c = 4.276 Å), and is 6.4 Å thick, with its lowest 50% of atoms held. In rev-vdW-DF2's tests of this slab with Cl, CO and an adatom, a finer k-mesh than the energies' moved an energy of adsorption by up to 0.01 eV (0.5%), a wider cell (where the site was the same) by 0.01 eV (0.6%), and more held layers by 0.07 eV (3.3%), where the percentages are of those energies' mean size.", "method": "Plane-wave PAW DFT in our DFT code. rev-vdW-DF2 made the structures and vibrations, from starts that learned potentials proposed, and r²SCAN+rVV10, optB88-vdW and RPBE are single points on those structures. optB88-vdW is close kin to rev-vdW-DF2, so their agreement shows little. RPBE has no dispersion, so it binds large fragments too weakly, to the slab and to each other. A star marks what is adsorbed. Energies are electronic, with no zero-point energy unless they say so. PET-MAD ran with D3 dispersion. The slab is Ru100, with its lowest 50 atoms held, in a cell of 1.59 nm² by 27.5 Å, with a dipole correction. Its k-mesh is 2×2 shifted for structures and 3×3 shifted for energies, which are extrapolated from a Gaussian smearing of 0.2 eV. Each energy had a search for lower electronic states. rev-vdW-DF2's also tested for a magnet, and the other methods have spin only where it found one. In a bond or a structure the slab's atoms are marked (s) and the layer's (l), and z is from the slab's highest atom under the layer alone. Atoms count as bonded within 1.22 times the sum of their covalent radii plus 0.1 Å, and hollows of different stacking aren't told apart. Wavenumbers are with the slab held still, so by the reduced mass the stretch of a bond to one of its atoms is too low, by up to about half where that atom is much the lighter. The layer is held still too, so the stretch of a heavy atom's bond to one of its light atoms can be several times too low. The layer's copies are spectators, and whatever the equation names is added to them. Every structure has that same count, which stay whole on the slab but are arranged anew, and its energy is taken against the layer alone, as its own search arranged it, which needn't be the lowest way. What is added can squeeze the spectators into the rest of a small cell, which can cost more than on a wide face at this coverage. Only a metal atom that is added, bare or in a complex, may bond to spectators, and not if one of its ligands is their like. Any other bond to one counts as another species, and so as another step. Whether such a layer would form, or last at a process's temperature, isn't tested here. Each reactant and product is at its lowest found, in a cell of its own with the whole layer. But Ru(PhEt)(chd)* was sought by landing the free molecule, so a lower form may lie behind a barrier. A path may pass through such a form, and the values still count from the given one.", "the_layer_alone_in_rev-vdW-DF2": {"copies_by_their_bonds": {"H to 3 Ru": 16}}, "search": "The learned potential PET-MAD began 18 scans and 40 guesses with the bonds half made, tried tops in 64 further arrangements of the spectators, and refined the lowest. DFT tried 3 of its lowest paths, and a lower one may exist. Moves between sites, of the spectators too, are taken to be faster than the step.", "known_errors": ["Against 15 barriers of small molecules on Ru, Rh, Ir and NiAl, derived from measurements (three are those of functionals that match molecular beams, one of them RPBE), the mean absolute error was 0.41 eV (46% of the mean size) in rev-vdW-DF2, 0.50 (55%) in r²SCAN+rVV10, 0.35 (39%) in optB88-vdW and 0.16 (18%) in RPBE. On average rev-vdW-DF2 put the 7 from the gas 0.56 eV (77%) too low, the 5 splittings on the surface 0.29 eV (31%) too low and the 3 recombinations 0.28 eV (22%) too high. In rev-vdW-DF2, 29 differences between them of over 0.2 eV (0.87 on average) were 58% off, and 86% had the right sign. So rev-vdW-DF2 missed our pass mark (0.2 eV and 25%, with differences under 50% off and 85% right in sign). RPBE met it. Trends between faces are barely tested. No measured case had a halogen, a precursor or a large ligand, or was on Mo or a silicide.", "In all 26 whole reactions that were checked against tabulated enthalpies (of metal halides, carbonyls and RuO₄), all four methods put the way from the gaseous precursor to the film too far uphill, by a mean 1.6 to 1.9 eV a molecule (47% to 57% of the mean size). Their spread doesn't show this error, and how it's shared among the steps is unknown.", "That check is of clean faces. Among spectators only two values were checked, water's binding among O on Ru and CO's barrier to burning among O on Rh (with 0.44 of a layer, against the measured 0.5), and the mean absolute error was 0.18 eV (20% of the mean size) in rev-vdW-DF2, 0.33 (37%) in r²SCAN+rVV10, 0.18 (21%) in optB88-vdW and 0.27 (30%) in RPBE. These are too few for a pass.", "A lower arrangement may exist. A fragment that is no step's reactant has seldom had such a start.", "Of 161 random states and tops on covered faces, a search twice as long from another seed found one lower by over 0.1 eV for 29 (18%), by 1.12 eV at most, and only a higher one for 25. It found one for 1 of the 2 that had none.", "In 14 random cases with no spin in the narrower cells, VASP's r²SCAN+rVV10 gave the saddles' heights over their two ends within 0.008 eV of this program's on average (1.0% of their mean size), and 0.04 eV at worst."], "outcome": "The top is a saddle that was converged on DFT's forces, with a negative curvature along its mode. DFT relaxations from its two sides gave the structures before and after it. Those could stop at 0.05 eV/Å, so either may be a shelf and no true minimum.", "top_above_the_reactants_eV": {"covered": {"rev-vdW-DF2": 0.33, "r²SCAN+rVV10": 0.33, "optB88-vdW": 0.42, "RPBE": 0.52, "range": "0.19 eV, 48% of their mean size (0.09 eV without RPBE)"}, "clean": {"rev-vdW-DF2": 0.29, "r²SCAN+rVV10": 0.29, "optB88-vdW": 0.37, "RPBE": 0.45}}, "top_above_the_free_molecule_eV": {"covered": {"rev-vdW-DF2": -1.25, "r²SCAN+rVV10": -1.69, "optB88-vdW": -1.1, "RPBE": 1.3, "range": "2.99 eV, 224% of their mean size (0.59 eV without RPBE)", "signs": "differ, but only by RPBE's"}, "clean": {"rev-vdW-DF2": -1.66, "r²SCAN+rVV10": -2.1, "optB88-vdW": -1.48, "RPBE": 0.84}}, "rise_of_the_top_from_the_clean_face_eV": {"rev-vdW-DF2": 0.41, "r²SCAN+rVV10": 0.42, "optB88-vdW": 0.37, "RPBE": 0.46, "range": "0.09 eV, 22% of their mean size (0.05 eV without RPBE)", "signs": "agree"}, "rates": {"about": "By transition-state theory, at kT/h over the highest in free energy of the top and the two sides, with no tunnelling, diffusion or count of equivalent paths. Where two fragments meet, a constant is per site, and is to be multiplied by both coverages. The adsorbate's atoms vibrate harmonically on a rigid slab, with imaginary modes and those under 50 cm⁻¹ raised to that, which understates the entropy of what is loosely bound. They leave out the layer's own vibrations and the entropy of its arrangements. The products apart have no energy here, so no rise to them is counted.", "°C": [200, 300, 400], "forward": {"rev-vdW-DF2_zero_point_change_to_the_top_eV": -0.14, "rev-vdW-DF2_prefactor_over_the_top_at_300_°C_per_s": "6.3e+12", "log10_rate_constant_per_s": {"rev-vdW-DF2": [10.7, 11.1, 11.4], "r²SCAN+rVV10": [10.7, 11.1, 11.4], "optB88-vdW": [9.7, 10.3, 10.8], "RPBE": [8.7, 9.4, 10.0], "range": [2.0, 1.7, 1.4], "range_without_RPBE": [1.0, 0.8, 0.6]}}, "from_the_gas": {"about": "Of an ideal gas that is trapped at every collision, and then either leaves or takes this step, on 15 sites a nm². It assumes a free way to where the path begins, which may be a ready hole in the layer, so the real chance may be orders of magnitude lower.", "collisions_per_site_and_s_at_10_Pa": [4800.0, 4300.0, 4000.0], "log10_chance_per_collision_if_the_way_in_is_free": {"rev-vdW-DF2": [0.0, 0.0, 0.0], "r²SCAN+rVV10": [0.0, 0.0, 0.0], "optB88-vdW": [0.0, 0.0, 0.0], "RPBE": [-17.7, -15.4, -13.8], "range": [17.7, 15.4, 13.8], "range_without_RPBE": [0.0, 0.0, 0.0]}}}, "in_rev-vdW-DF2": {"apart": {"Ru(PhEt)(chd)*": "C to 1 Ru (×4)", "H*": "H to 3 Ru"}, "along_the_path": {"before": {"eV_against_the_top_on_the_structures_mesh": -0.31, "parting_C6–H8_Å": 1.13, "bonded": "C to 1 Ru (×4)"}, "top": {"eV_against_the_top_on_the_structures_mesh": 0.0, "parting_C6–H8_Å": 1.47, "bonded": "C to 1 Ru (×4); H to 1 Ru"}, "after": {"eV_against_the_top_on_the_structures_mesh": -0.48, "parting_C6–H8_Å": 2.28, "bonded": "C to 1 Ru (×4); H to 3 Ru"}}, "at_the_top": {"bonds_to_the_slab_Å": {"C6–Ru(s)": [2.4], "H8–Ru(s)": [1.71], "C10–Ru(s)": [2.27], "C14–Ru(s)": [2.29], "C18–Ru(s)": [2.26]}, "own_bonds_Å": {"C2–C6": 1.52, "Ru1–C9": 2.29, "C6–C9": 1.47, "Ru1–C10": 2.31, "C9–C10": 1.46, "Ru1–C12": 2.23, "C10–C12": 1.45, "Ru1–C14": 2.28, "C12–C14": 1.46, "Ru1–C16": 2.24, "C14–C16": 1.45, "Ru1–C18": 2.31, "C9–C18": 1.47, "C16–C18": 1.45, "Ru1–C20": 2.14, "Ru1–C22": 2.13, "C20–C22": 1.43, "Ru1–C24": 2.15, "C22–C24": 1.44, "C24–C26": 1.52, "C26–C29": 1.54, "Ru1–C32": 2.15, "C20–C32": 1.43, "C29–C32": 1.52}, "bader_charge_e": -0.14, "bader_charges_e": {"Ru1": 0.61, "C2": 0.03, "C6": -0.08, "C9": -0.07, "C10": -0.17, "C12": -0.14, "C14": -0.17, "C16": -0.14, "C18": -0.17, "C20": -0.1, "C22": -0.11, "C24": -0.1, "C26": 0.06, "C29": 0.06, "C32": -0.1}, "work_function_eV": {"the_layer_alone": 5.28, "with_it": 4.08}, "wavenumbers_cm-1": "841i 34 42 54 68 73 87 99 122 142 147 171 209 234 248 279 287 299 364 376 385 406 432 437 456 493 514 527 551 563 566 609 713 740 785 790 797 817 830 840 860 862 866 887 898 919 939 946 953 985 996 1006 1011 1040 1052 1085 1092 1097 1111 1125 1163 1165 1223 1233 1241 1293 1298 1304 1311 1341 1356 1365 1374 1383 1400 1411 1417 1425 1435 1439 1451 1735 2897 2910 2922 2953 2968 2972 2992 3004 3021 3023 3051 3061 3066 3073 3074 3075 3082", "to_the_nearest_spectators_Å": ["H13–H(l) 2.37", "H17–H(l) 2.37", "H17–H(l) 2.60"], "structure_Å": "Ru1 0.00 0.00 3.99; C2 -2.62 2.77 3.20; H3 -3.63 3.21 3.21; H4 -2.31 2.58 4.24; H5 -1.95 3.52 2.76; C6 -2.61 1.47 2.42; H7 -3.37 0.76 2.79; H8 -3.52 1.92 1.35; C9 -1.32 0.77 2.30; C10 -0.05 1.49 2.22; H11 -0.02 2.55 2.50; C12 1.20 0.75 2.26; H13 2.12 1.30 2.45; C14 1.24 -0.70 2.22; H15 2.16 -1.23 2.51; C16 -0.03 -1.40 2.25; H17 -0.04 -2.48 2.43; C18 -1.30 -0.69 2.21; H19 -2.20 -1.23 2.49; C20 -0.23 0.98 5.88; H21 -0.71 1.96 5.95; C22 -1.01 -0.22 5.86; H23 -2.10 -0.20 5.92; C24 -0.25 -1.41 5.59; H25 -0.82 -2.31 5.38; C26 1.09 -1.63 6.28; H27 1.63 -2.44 5.75; H28 0.93 -1.99 7.31; C29 1.93 -0.34 6.27; H30 2.21 -0.04 7.30; H31 2.87 -0.49 5.72; C32 1.16 0.80 5.61; H33 1.75 1.70 5.42; Ru(s) -2.55 1.48 0.02; Ru(s) 0.18 1.50 -0.03; Ru(s) 1.53 -0.88 -0.04; Ru(s) -1.20 -0.89 -0.04; H(l) 2.86 3.04 1.02; H(l) -1.20 -3.99 1.02; H(l) 1.55 -3.98 1.02"}}, "notes": ["In RPBE the reactant lies above the free molecule at this structure, so barriers and rates from that state mean little there."], "doubts": ["The barrier to getting through the layer from the gas has no estimate here, and may be what limits this step."], "run_times": ["a search for a fragment's layers with the learned potential PET-MAD (138 atoms): 2,236 s on 16 vCPUs (AMD EPYC).", "anneals by molecular dynamics, and relaxations with a learned potential, and not DFT (116 atoms): 110 s on one shared H100.", "relaxations with a learned potential, and not DFT (116 atoms): 1 s on one shared H100.", "rev-vdW-DF2 relaxation of a slab in our DFT code, 5 runs (116 atoms): 65 to 98 s each on 16 vCPUs (AMD EPYC).", "rev-vdW-DF2 single point on a slab in our DFT code, with a search for lower electronic states, 4 runs (116 to 149 atoms): 39 to 868 s each on 16 vCPUs (AMD EPYC).", "a search for a fragment's poses with the learned potential PET-MAD (133 atoms): 677 s on 16 vCPUs (AMD EPYC).", "a search for a step's saddles with the learned potential PET-MAD, 2 runs (133 to 149 atoms): 921 to 2,192 s each on 16 vCPUs (AMD EPYC).", "a search for a fragment's poses among spectators with the learned potential PET-MAD (149 atoms): 552 s on 16 vCPUs (AMD EPYC).", "rev-vdW-DF2 search for a saddle and its ends in our DFT code, with the learned potential PET-MAD choosing the steps (149 atoms): 2,536 s on 16 vCPUs (Intel Xeon).", "r²SCAN+rVV10 single point on a slab in our DFT code, with a search for lower electronic states, 2 runs (116 to 149 atoms): 326 to 499 s each on 16 vCPUs (AMD EPYC).", "optB88-vdW single point on a slab in our DFT code, with a search for lower electronic states, 2 runs (116 to 149 atoms): 128 to 231 s each on 16 vCPUs (AMD EPYC, Intel Xeon).", "RPBE single point on a slab in our DFT code, with a search for lower electronic states, 2 runs (116 to 149 atoms): 71 to 215 s each on 16 vCPUs (AMD EPYC, Intel Xeon).", "rev-vdW-DF2 force constants of an adsorbate by finite differences in our DFT code, 6 runs (149 atoms): 1,287 to 7,329 s each on 16 vCPUs (AMD EPYC, Intel Xeon)."]}